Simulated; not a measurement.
{"formula": "Cr4GeSe8", "space_group": "F-43m", "property": "magnetic ground state among collinear orders", "method": {"name": "r²SCAN", "program": "dft", "known_error": "On metals of V to Ni other than oxides and halides in our tests, it told rightly whether a magnet has a net moment or is an antiferromagnet in 82 of 96, made strong magnets' net moments 14% too large on average, and gave moments to 13 of 22 that have no magnetic order. Its competing phases and elements may have used one too. Put on one zero, their energies agreed within 0.13 meV per atom in nine of ten, but about one magnetic run in fifty ended in another state."}, "notes": ["The moments are spins alone, and a site's is that within a sphere whose radius is about 0.4 of its atom's shortest bond.", "A label such as Se2 counts that element's sites, in the structure's order.", "r²SCAN can give a metal moments that are too large, or that the real one lacks, and can choose the wrong order."], "caution": "Some of these results are doubtful; see the notes after them.", "values": {"magnetic_order": "antiferromagnetic", "kind_of_order_is_decided_in_this_method": false, "net_moment_μB_per_formula_unit": 0.0, "site_moments_μB": {"Cr": [2.88, -2.88], "Se2": [0.15, -0.15]}, "list_of_orders": [{"order": "parallel spins", "energy_meV_per_magnetic_atom": 0}, {"order": "the ground state's order (spins opposed in none of the Cr–Cr pairs at 3.46 Å and 2/3 at 3.95 Å)", "energy_meV_per_magnetic_atom": 0.0}, {"order": "spins opposed in half of the Cr–Cr pairs at 3.46 Å and none at 3.95 Å", "energy_meV_per_magnetic_atom": 22}, {"order": "spins opposed in 2/3 of the Cr–Cr pairs at 3.46 Å and none at 3.95 Å", "energy_meV_per_magnetic_atom": 30}]}, "structure": {"cell": {"a": 10.492}, "sites": [["Cr", "16e", 0.383, 0.383, 0.383], ["Ge", "4a", 0, 0, 0], ["Se", "16e", 0.134, 0.134, 0.134], ["Se", "16e", 0.6178, 0.6178, 0.6178]], "relaxed_in": "r²SCAN", "starting_structure": "a calculated one, made by putting other elements into a structure from the Materials Project or the Crystallography Open Database and relaxing it with the learned potential PET-OMat"}, "ground_state": {"method": "r²SCAN", "program": "dft", "energy_above_hull_meV_per_atom": 14}, "notes_on_the_results": {"notes": ["By their coarse meshes of k-points, the list's energies can be several meV off.", "The magnetic order is undecided, since the lowest states are too close to rank with confidence. One of them has a net moment of 11.8 μB per formula unit, and the values are for another. Spins are parallel out to 3.47 Å, and opposed in 2/3 of the Cr–Cr pairs at 3.95 Å. The spins form (100) layers 2.5 to 2.8 Å apart, two up and two down.", "This is the lowest state found from eight collinear starts. The list's distances and energies, per Cr, are from rougher runs with fewer k-points, on the structure relaxed from parallel spins. With the two compared states relaxed and with the full k-points, this state lies 0.8 meV per Cr below parallel spins. The list leaves out further states, from +39 up.", "In its magnetic order, a distortion strains the crystal by up to 0.3%, which is averaged out in the structure that is given.", "The ground state's bands, in r²SCAN, touch or overlap only slightly, and that functional can close a real gap."]}}